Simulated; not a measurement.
{"reaction": "HfI → Hf + I", "what": "Loss of I from hafnium monoiodide as a radical, in the gas", "about": "Each species is calculated as one uncharged molecule in vacuum, in its lowest form found, whatever its form in a real solid, liquid or vapour. Molecules are chosen to fill series, and some have never been made.", "series": ["Loss of I from MI as a radical, in the gas", "Loss of X from HfX as a radical, in the gas", "Loss of I from HfIₙ as a radical, in the gas"], "method": {"program": "The DFT code, in Gaussian basis sets, with all electrons and scalar relativity (X2C).", "structures": "Shapes, conformers and spins were searched with the learned potential OrbMol-v2. The lowest few of each spin were then relaxed in PBE0-D3(BJ), which also gave the harmonic vibrations. That used x2c-TZVPPall on C and H, and the energies' basis on other atoms.", "energies": "Single points on those structures, each with a search for lower electronic states, in x2c-TZVPPall (quadruple zeta from K on) with added diffuse functions, and with no counterpoise correction. Open shells are unrestricted, and so is a singlet where that lowers it. Each species has the spin that is lowest in ωB97M-V, which is the main method. ωB97M(2) is a double hybrid. Its second-order term can fail badly for a partly filled d shell, above all in the first row.", "CCSD(T)": "On restricted Hartree–Fock orbitals, in x2c-TZVPPall, plus MP2's change on going to x2c-QZVPPall with added diffuse functions. Hf to Hg instead have cc-pwCVTZ-PP and cc-pwCVQZ-PP, with core potentials. The valence is correlated, with any shells just under it, and the rest is frozen. It isn't extrapolated to a complete basis.", "thermal_terms": "An ideal gas at 1 bar, of rigid rotors with PBE0-D3(BJ)'s unscaled harmonic vibrations. The entropy of modes under about 100 cm⁻¹ is damped by Grimme's formula. Only one conformer counts, so entropies and free energies of floppy molecules are rough. All the methods share these terms, and the spin–orbit shift.", "charges_and_bond_orders": "Intrinsic charges and spin populations come from the DFT code's own form of intrinsic atomic orbitals, and bond orders are Wiberg–Mayer indices in similar orbitals.", "spin_orbit_coupling": "Only degenerate radicals' first-order lowering is counted, from their PBE0 orbitals, or for a free atom from the DFT code's built-in PBE atom."}, "check_against_measurements": "This reaction counts as unchecked, as the check had too few cases like it. On 30 measured transition metals' bond enthalpies (nearly all to F, Cl or methyl, and none of them to Zr or Hf), ωB97M-V is off by a mean of 18 kJ/mol (4.8%), and passes the marks that were set beforehand.", "check_of_the_search": "Of 139 random reactions that were searched again, with 2.5 times the effort and other random starts, 0 of 263 species and 2 of 32 saddles came out over 4 kJ/mol lower. The largest fall in a barrier was 41 kJ/mol (13%). The reaction enthalpies moved by a mean of 0.1 kJ/mol (0.04%). That leaves out 1 whose repeat hadn't ended.", "doubts": ["HfI has a degenerate ground state, whose spin–orbit lowering (about 18 kJ/mol to first order) is treated only roughly, and may be missed in part or wholly. Every method shares that error.", "Hf has a degenerate ground state, whose spin–orbit lowering (about 37 kJ/mol to first order) is treated only roughly, and may be missed in part or wholly. Every method shares that error.", "Some of these results are doubtful; see the notes after them."], "products_less_reactants": {"enthalpy_at_298_K_kJ_per_mol": {"ωB97M-V": 292.2, "PBE0-D3(BJ)": 305.2, "r²SCAN-D4": 311.7, "ωB97M(2)": 309.6, "CCSD(T)": 313.0}, "agreement": "The 5 values agree on its sign. They span 21 kJ/mol, or 7% of ωB97M-V's.", "its_parts_kJ_per_mol": {"ωB97M-V electronic energy": 341.8, "spin–orbit shift": -50.7, "PBE0-D3(BJ) zero-point energy": -1.1, "heating to 298 K": 2.2}, "PBE0-D3(BJ)_entropy_at_298_K_J_per_mol_K": 91, "ωB97M-V_Gibbs_energy_at_1_bar_kJ_per_mol": {"298 K": 265, "500 K": 246, "700 K": 227}, "D3(BJ)_dispersion's_part_of_PBE0's_value_kJ_per_mol": 4.9}, "the_broken_bond_in_PBE0-D3(BJ)": {"ligand": "I", "distances_Å": {"Hf–I": 2.677}, "bond_order": 1.26, "relaxed_force_constant_N_per_m": 155, "ligand's_intrinsic_charge_e": -0.28, "ligand's_Bader_charge_e": -0.57, "electronic_energy_to_part_the_unrelaxed_fragments_kJ_per_mol": 353, "their_relaxation_afterwards_kJ_per_mol": {"the rest": 0, "the ligand": 0}}, "ceilings_on_the_rate": {"method": "A rough ceiling, as no path was searched: the equilibrium constant, times the rate at which the two products would rejoin if every collision of hard spheres 5 Å across did so, and at most kT/h. A barrier to rejoining, a change of spin or the need to line up makes the real rate lower, perhaps by powers of ten. It's the forward rate alone, in the high-pressure limit, so a small molecule at a reactor's pressure can be far slower, and a surface far faster. The rates aren't checked against measurements, and an error of 10 kJ/mol changes one 8-fold at 300 °C. The methods share their entropies, whose error can be tenfold too, and isn't in the spread.", "200 °C": {"log10_of_the_rate_per_s": {"ωB97M-V": -17.8, "PBE0-D3(BJ)": -19.3, "r²SCAN-D4": -20.0, "ωB97M(2)": -19.8, "CCSD(T)": -20.1}, "spread_across_methods_in_powers_of_ten": 2.3, "in_ωB97M-V": {"set_by": "the products' parting", "ΔH_kJ_per_mol": 293, "log10_of_the_prefactor_of_exp(−ΔH/RT)_per_s": 14.5}}, "300 °C": {"log10_of_the_rate_per_s": {"ωB97M-V": -12.2, "PBE0-D3(BJ)": -13.4, "r²SCAN-D4": -14.0, "ωB97M(2)": -13.8, "CCSD(T)": -14.1}, "spread_across_methods_in_powers_of_ten": 1.9, "in_ωB97M-V": {"set_by": "the products' parting", "ΔH_kJ_per_mol": 293, "log10_of_the_prefactor_of_exp(−ΔH/RT)_per_s": 14.5}}, "400 °C": {"log10_of_the_rate_per_s": {"ωB97M-V": -8.3, "PBE0-D3(BJ)": -9.3, "r²SCAN-D4": -9.8, "ωB97M(2)": -9.6, "CCSD(T)": -9.9}, "spread_across_methods_in_powers_of_ten": 1.6, "in_ωB97M-V": {"set_by": "the products' parting", "ΔH_kJ_per_mol": 294, "log10_of_the_prefactor_of_exp(−ΔH/RT)_per_s": 14.5}}}, "species": [{"species": "HfI", "name": "hafnium monoiodide", "formula": "HfI", "spin": "doublet", "⟨S²⟩_in_ωB97M-V": 0.791, "spins_tried": ["doublet", "quartet"], "starts_relaxed": {"by the learned potential": 18, "by DFT, until clearly higher": 2}, "in_PBE0-D3(BJ)": {"bonds_to_the_centre": [{"ligand": "I", "count": 1, "distances_Å": {"Hf–I": 2.677}, "bond_order": 1.26, "relaxed_force_constant_N_per_m": 155, "ligand's_intrinsic_charge_e": -0.28}], "centre's_charge_e": {"intrinsic": 0.28, "Bader": 0.57}, "centre's_intrinsic_spin_population": 1.1, "dipole_moment_D": 1.34, "highest_filled_level_eV": -5.18, "orbital_gap_eV": 2.86, "zero_point_energy_kJ_per_mol": 1.1, "entropy_at_298_K_J_per_mol_K": 277, "strongest_harmonic_infrared_bands_[cm⁻¹,km/mol]": [[188, 10]], "atoms_Å": "Hf 0.000 0.000 0.000; I -1.665 -2.071 -0.323"}}, {"species": "Hf", "name": "hafnium atom", "formula": "Hf", "spin": "triplet", "⟨S²⟩_in_ωB97M-V": 2.003, "spins_tried": ["singlet", "triplet", "quintet"], "electronic_energies_of_other_low_spins_over_this_one_kJ_per_mol": {"broken-symmetry singlet (a mixture of spins, with ⟨S²⟩ = 1.00 in ωB97M-V)": {"ωB97M-V": 28.6, "PBE0-D3(BJ)": 30.5, "r²SCAN-D4": 19.1, "ωB97M(2)": 29.6}}, "in_PBE0-D3(BJ)": {"centre's_intrinsic_spin_population": 2.0, "dipole_moment_D": 0.0, "highest_filled_level_eV": -4.44, "orbital_gap_eV": 2.96, "zero_point_energy_kJ_per_mol": 0.0, "entropy_at_298_K_J_per_mol_K": 187, "atoms_Å": "Hf 0.000 0.000 0.000"}}, {"species": "I", "name": "iodine atom", "formula": "I", "smiles": "[I]", "spin": "doublet", "⟨S²⟩_in_ωB97M-V": 0.753}], "notes_on_the_results": {"doubts": ["The DFT code warned of HfI in r²SCAN-D4 (unstable start), so that method's value is less sure."]}, "run_times": ["search over shapes, conformers and spins, with the learned potential OrbMol-v2 (2 atoms): 14 s on 4 vCPUs (AMD EPYC).", "PBE0-D3(BJ) relaxations and vibrations, in the DFT code, 3 runs (1 to 2 atoms): 6 to 621 s each on 4 vCPUs (AMD EPYC, Intel Xeon).", "single points in four functionals, with PBE0's charges and bond orders, in the DFT code, 4 runs (1 to 2 atoms): 7 to 382 s each on 4 vCPUs (AMD EPYC).", "PBE0 single points without and with spin–orbit coupling, in the DFT code, 3 runs (1 to 2 atoms): 4 to 54 s each on 4 vCPUs (AMD EPYC).", "CCSD(T) in a triple-zeta basis, and MP2 in a quadruple-zeta one, in the DFT code (2 atoms): 110 s on 8 vCPUs (AMD EPYC).", "CCSD(T) in a triple-zeta basis, and MP2 in a quadruple-zeta one, in the DFT code, 2 runs (1 atoms): 5 to 37 s each on 4 vCPUs (AMD EPYC).", "PBE0-D3(BJ) single points of the two unrelaxed fragments, in the DFT code (1 atoms): 29 s on 4 vCPUs (AMD EPYC)."]}